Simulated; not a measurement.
{"formula": "CaZn3O4", "space_group": "Cm", "property": "point defect", "of": {"defect": "Li on Ca's site"}, "method": {"name": "DD-RSH-CAM supercell at one k-point, with the atoms held where r²SCAN left them after a search in PBEsol, and corrected for its size", "program": "VASP 6.6.1, with our DFT code for the band gap and the permittivities, and pydefect 0.10.1 for the correction", "known_error": "Four deep acceptors' levels were 0.4 to 1.2 eV deeper than measured."}, "notes": ["Charges from +1 to −1 were calculated, in a supercell of 72 atoms whose images lie 10.1 Å apart. There, at one mean-value k-point, away from Γ, VASP relaxed twelve defect structures with PBEsol, and then, with r²SCAN, the best at each charge that the defect held. A relaxation stops, often at its first step in the second functional, once it is predicted to gain under 4 meV more in the first or 8 meV in the second, and that gain is counted. One that runs out of steps may have up to 50 meV left. The size correction (after Kumagai and Oba) uses a static permittivity of 8.8 to 9.5 by axis.", "VASP then ran DD-RSH-CAM on four of the defect's structures and on the perfect cell, with the atoms held. Those are the states that were stable in r²SCAN or might become so, and the hybrid hasn't tested any other charge. The valence-band top is the perfect cell's highest level, moved by r²SCAN's step from its k-point to the true top, and the gap of 4.5 eV is DD-RSH-CAM's by our DFT code. DD-RSH-CAM's share of exact exchange falls from 100% at short range to 25% at long range, which is the inverse of the crystal's electronic permittivity, and is half way between at 0.3 Å.", "The remaining notes are on the crystal's structure and ground state.", "The gap of an oxide of Zn, Cd, In or tetravalent Sn in r²SCAN is often half the real one."], "caution": "Some of these results are doubtful; see the notes after them.", "values": {"stable_charges": null, "transition_levels": null}, "structure": {"cell": {"a": 12.103, "b": 3.374, "c": 5.784, "beta": 117.89}, "sites": [["Ca", "2a", 0, 0, 0], ["Zn", "2a", 0.2402, 0, 0.8913], ["Zn", "2a", 0.5006, 0, 0.4877], ["Zn", "2a", 0.7557, 0, 0.4133], ["O", "2a", 0.0552, 0, 0.6887], ["O", "2a", 0.3087, 0, 0.2922], ["O", "2a", 0.5742, 0, 0.2545], ["O", "2a", 0.7935, 0, 0.7895]], "relaxed_in": "r²SCAN", "starting_structure": "a calculated one from the Alexandria database"}, "ground_state": {"method": "r²SCAN", "program": "our DFT code", "energy_above_hull_meV_per_atom": 100, "magnetic_order": "none"}, "notes_on_the_results": {"notes": ["Its levels in DD-RSH-CAM aren't settled, since not every run finished soundly.", "Counting from the valence-band top, the study from r²SCAN's energies, in HSE06's gap of 3.0 eV, has (+1/0) unsettled at 0.44 eV; (0/−1) at 1.23 eV. That puts (0/−1) 1.79 eV below HSE06's conduction-band bottom. That study's energy at a charge of 0 isn't plain r²SCAN's, whose self-interaction tends to spread a carrier. The trapped hole's energy is taken from its orbital, as calculated in the same structure without that carrier.", "These further numbers aren't settled. By DD-RSH-CAM's own states, at +1, 0 and −1, (+1/0) lies 1.81 eV above the valence-band top, and (0/−1) lies 1.95 eV above the valence-band top.", "The remaining notes are on the crystal's structure and ground state.", "Learned potentials relaxed some other structures of this formula and put them higher, and DFT didn't calculate them, so one may still be lower."]}, "run_times": {"this_property": ["Our DFT code, r²SCAN DFPT permittivity and Born charges with their ground state (8 atoms, 135 k-points, further k-points of its own for the field's response): 22 s on 16 vCPUs (AMD EPYC).", "Our DFT code, RPA@r²SCAN dielectric matrix at one q-point with its ground state (8 atoms, 6 k-points, 937 empty bands, 150 eV screening cutoff): 16 s on 16 vCPUs (AMD EPYC).", "Our DFT code, DD-RSH-CAM single point (8 atoms, 108 k-points): 52 s on 16 vCPUs (AMD EPYC).", "Our DFT code, DD-RSH-CAM's screened stand-in single point with band energies (8 atoms, 108 k-points, bands at 1 k-point): 54 s on 16 vCPUs (AMD EPYC).", "Our DFT code, r²SCAN single point (8 atoms, 96 k-points): 8 s on 4 vCPUs (AMD EPYC).", "Our DFT code, HSE06 single point with band energies (8 atoms, 108 k-points, bands at 1 k-point): 39 s on 16 vCPUs (AMD EPYC).", "Our DFT code, r²SCAN single point with band energies (8 atoms, 225 k-points, bands at 4 k-points): 11 s on 4 vCPUs (AMD EPYC).", "Our DFT code, r²SCAN DFPT Γ-point phonons, permittivity and Born charges with their ground state (8 atoms, 135 k-points, further k-points of its own for the field's response): 37 s on 16 vCPUs (AMD EPYC).", "pydefect, finite-size charge corrections, 19 runs: 2 to 3 s each on 4 vCPUs (Intel Xeon), summing to 40 s.", "Its runs, timed or not, include those on the perfect crystal, and the semilocal search for the defect's structures."]}}